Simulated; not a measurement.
{"formula": "Pd3AgTe", "space_group": "P2_1/m", "property": "electric field gradients and quadrupole couplings", "method": {"name": "r²SCAN", "program": "our DFT code", "known_error": "In our tests on 74 crystals, 83 quadrupole couplings of various elements lay typically 10% from the measured ones, and within 25% four times in five, though small ones can be far off."}, "notes": ["The gradients are for atoms at rest. Vzz is the tensor's principal value of largest size. A coupling is the size of eQVzz/h, for the isotope's tabulated quadrupole moment Q (Stone, IAEA, INDC(NDS)-0833, 2021). A site's number counts its element's sites in the structure's order.", "Spin–orbit coupling is left out, which can move the gradients at and beside Te. In our tests it moved some heavy elements' by next to nothing, and Bi's in Bi₂Se₃ by over half."], "caution": "Some of these results are doubtful; see the notes after them.", "values": {"sites": {"Pd1": {"Vzz_1e21_V_per_m2": -2.63, "asymmetry": 0.4, "Vzz_axis": "towards a neighbouring Ag", "isotope": "105Pd", "quadrupole_coupling_size_MHz": 41.9, "highest_NQR_line_MHz": 12.2}, "Pd2": {"Vzz_1e21_V_per_m2": 4.13, "asymmetry": 0.29, "Vzz_axis": "at 22° to its shortest bond (to Te)", "isotope": "105Pd", "quadrupole_coupling_size_MHz": 65.9, "highest_NQR_line_MHz": 19.5}, "Pd3": {"Vzz_1e21_V_per_m2": -3.11, "asymmetry": 0.95, "Vzz_axis": "at 76° to its shortest bond (to Te)", "isotope": "105Pd", "quadrupole_coupling_size_MHz": 49.6, "highest_NQR_line_MHz": 13.2}, "Ag": {"Vzz_1e21_V_per_m2": -1.73, "asymmetry": 0.5}, "Te": {"Vzz_1e21_V_per_m2": 1.77, "asymmetry": 0.47}}}, "structure": {"cell": {"a": 4.917, "b": 4.782, "c": 7.571, "beta": 105.32}, "sites": [["Pd", "2e", -0.007, 0.25, 0.3917], ["Pd", "2e", 0.5914, 0.25, 0.6044], ["Pd", "2e", 0.8307, 0.25, 0.003], ["Ag", "2e", 0.4079, 0.25, 0.2026], ["Te", "2e", 0.1575, 0.25, 0.7676]], "relaxed_in": "r²SCAN", "starting_structure": "a calculated one from the Alexandria database"}, "ground_state": {"method": "r²SCAN", "program": "our DFT code", "energy_above_hull_meV_per_atom": 34, "magnetic_order": "none"}, "notes_on_the_results": {"notes": ["By Löwdin's projections, Pd1's d orbitals hold 9.43 electrons, and dxy + dx²−y² − (dxz + dyz)/2 − dz² is −0.11, with z along the axis of Vzz; Pd2's d orbitals hold 9.47 electrons, and dxy + dx²−y² − (dxz + dyz)/2 − dz² is +0.12, with z along the axis of Vzz; Pd3's d orbitals hold 9.50 electrons, and dxy + dx²−y² − (dxz + dyz)/2 − dz² is −0.04, with z along the axis of Vzz. These counts move charge from anions to cations, so they compare only between sites with like neighbours, and to about 0.03 electron. A positive imbalance makes Vzz more positive, but uneven p orbitals, which aren't counted, often outweigh it.", "The gradient at Pd1, Pd2 and Pd3 is what is left of large parts that cancel. In our repeats of gradients over 0.3 × 10²¹ V/m² that passed our other checks, our DFT code's and VASP's sizes differed by over a quarter at 3 of 36 sites of Pd and 12 of 55 of Pt.", "At Ag and Te, a coarser mesh of k-points may change the gradient by up to a quarter, or by 0.04 × 10²¹ V/m² where it is small.", "Where the asymmetry is near 1, Vzz's sign and axis say little."]}, "run_times": {"this_property": ["Our DFT code, r²SCAN single point with electric field gradients, 2 runs (10 atoms): 27 s (1,078 k-points) and 52 s (2,244 k-points) on 16 vCPUs (AMD EPYC).", "Our DFT code, r²SCAN single point (10 atoms, 490 k-points): 24 s on 16 vCPUs (AMD EPYC).", "Together these used 27 vCPU-minutes."]}}